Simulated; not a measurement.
{"formula": "Zn2P2O7", "space_group": "C2", "property": "spin–orbit splittings at the band edges", "method": {"name": "r²SCAN with spin–orbit coupling", "program": "dft", "known_error": "In our tests on 11 semiconductors with no atom heavier than tellurium, r²SCAN's split-off energies were typically 5% under the measured ones (in Carrier and Wei, arXiv:cond-mat/0403409), while its gaps are usually too narrow, and its spin splittings have had only one test against measurement (Sakano et al., arXiv:1205.3005)."}, "notes": ["The bands, and so the gap, were made self-consistent with spin–orbit coupling, with no atom moved.", "Coordinates of k are in the reciprocal axes of the conventional cell.", "The remaining notes are on the crystal's structure and ground state.", "The gap in r²SCAN is typically 20 to 30% too narrow, by our tests."], "values": {"r²SCAN_gap_without_the_coupling_eV": 4.62, "r²SCAN_gap_with_the_coupling_eV": 4.62, "valence_top_at": "zone-boundary point k = (0.5, 0.5, −0.5)", "conduction_bottom_at": "Γ", "valence_spin_splitting_meV": 0, "valence_spin_splitting_coefficient_α_eV_Å": "under 0.05", "conduction_spin_splitting_meV": 0, "conduction_spin_splitting_coefficient_α_eV_Å": "under 0.05"}, "structure": {"cell": {"a": 9.489, "b": 5.047, "c": 7.003, "beta": 110.3}, "sites": [["Zn", "4c", 0.2253, 0, 0.6559], ["P", "4c", 0.0644, 0.984, 0.2114], ["O", "2a", 0, 0.147, 0], ["O", "4c", 0.0621, 0.8792, 0.7279], ["O", "4c", 0.1584, 0.1854, 0.3738], ["O", "4c", 0.1621, 0.7699, 0.1739]], "relaxed_in": "r²SCAN", "starting_structure": "a calculated one from the Open Quantum Materials Database"}, "ground_state": {"method": "r²SCAN", "program": "dft", "energy_above_hull_meV_per_atom": 57, "magnetic_order": "none"}, "notes_on_the_results": {"notes": ["Without the coupling, neither edge is a threefold level that lies clear of the other bands, so no split-off energy is given.", "Spins at the valence edge: the band's two branches lie within 1 meV of each other. Near the zone-boundary point k = (0.5, 0.5, −0.5) they have no splitting that is linear in k, or one with a coefficient under 0.05 eV Å. The fit gives about 0.028, which is too small to be resolved here.", "Spins at the conduction edge: the band's two branches lie within 1 meV of each other. Near Γ they have no splitting that is linear in k, or one with a coefficient under 0.05 eV Å.", "The remaining notes are on the crystal's structure and ground state.", "The crystal lies 57 meV per atom above another structure of this formula, one from the Materials Project in space group Pbcm.", "Another structure of this formula, a measured one (COD 2310787) in space group C2/c, lies 54 meV per atom below the crystal."]}, "run_times": {"this_property": ["r²SCAN+SOC single point with band energies (11 atoms, 72 k-points, with a search for the band edges over many further k-points): 28 s on 16 vCPUs (Intel Xeon)."]}}